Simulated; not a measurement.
{"formula": "NaRa2AmO6", "space_group": "Fm-3m", "property": "band gap", "method": {"name": "HSE06, without phonons or spin–orbit coupling, but for the values that name the coupling", "program": "dft", "known_error": "In our three tests on gaps that end in an empty f level, HSE06 without spin–orbit coupling lay 0 to 1.1 eV above the measured optical gap."}, "notes": ["HSE06's band edges were sought on its k-mesh, at points where the ground state's bands lie at or near their edges, and where its own levels pointed to a narrower gap. So a place that symmetry doesn't fix is usually taken from those bands, and is only rough.", "The change that spin–orbit coupling makes to the gap is from HSE06 made self-consistent with it.", "Coordinates of k are in the reciprocal axes of the conventional cell.", "The remaining notes are on the crystal's structure and ground state.", "Nearly all the compounds of Am and Ra from which the hull is built are copies of like elements' compounds, so a missing competing phase is likelier than usual.", "In our tests against measurement, r²SCAN bound trivalent americium too weakly, by about 0.8 eV for each Am atom, and tetravalent by 0.4. So it can make americium divalent where it really isn't."], "values": {"band_gap_eV": 3.71, "gap_type": "direct", "valence_top_at": "near k = (0.54, 0.54, 0)", "conduction_bottom_at": "near k = (0.54, 0.54, 0)", "least_direct_gap_eV": 3.71, "band_gap_with_spin_orbit_eV": 3.29, "gap_type_with_spin_orbit": "indirect", "least_direct_gap_with_spin_orbit_eV": 3.33}, "structure": {"cell": {"a": 8.618}, "sites": [["Na", "4a", 0, 0, 0], ["Ra", "8c", 0.25, 0.25, 0.25], ["Am", "4b", 0.5, 0.5, 0.5], ["O", "24e", 0.2702, 0, 0]], "relaxed_in": "r²SCAN", "starting_structure": "a guess, made by putting other elements into another crystal's structure, with its cell estimated from like compounds, by learned potentials and a fit to DFT's volumes"}, "ground_state": {"method": "r²SCAN", "program": "dft", "energy_above_hull_meV_per_atom": 7, "band_gap_eV": 1.62, "band_gap_with_spin_orbit_eV": 1.67, "magnetic_order": "none"}, "notes_on_the_results": {"notes": ["The remaining notes are on the crystal's structure and ground state.", "The crystal lies 7 meV per atom above another structure of this formula, one built by analogy with a form of NaBa₂UO₆, in space group Fm-3m too but with its atoms arranged differently."]}, "run_times": {"this_property": ["HSE06 single point with band energies, 2 runs (10 atoms): 72 s (3×3×3 k-mesh, bands at 3 k-points) and 2.7 min (4×4×4 k-mesh, bands at 2 k-points) on 16 vCPUs (Intel Xeon).", "HSE06+SOC single point with band energies (10 atoms, 3×3×3 k-mesh, bands at 3 k-points): 6.2 min on 32 vCPUs (Intel Xeon).", "Together these used 4.4 vCPU-hours."]}}